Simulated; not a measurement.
{"formula": "In2TeSe2", "space_group": "C2/m", "property": "effective masses", "method": {"name": "r²SCAN+rVV10 without spin–orbit coupling or phonons, as the bare bands' conductivity masses, averaged over each edge's carriers at 300 K", "program": "The DFT code and BoltzTraP2 26.3.1", "known_error": "In our tests against HSE06 with spin–orbit coupling, r²SCAN's mean masses were 8% off for the electrons of 12 semiconductors and 13% off for the holes of nine, which were mostly too light."}, "notes": ["The layers lie in the bc plane.", "A carrier's mass is the harmonic mean over directions.", "The distance to the next band is the least at one k-point, among the states within 0.1 eV of the edge.", "Spin–orbit coupling on its heavy atoms can change the masses markedly.", "Coordinates of k are in the reciprocal axes of the conventional cell.", "The remaining notes are on the crystal's structure and ground state.", "Without spin–orbit coupling, a narrow gap in r²SCAN+rVV10 of a compound of Sb, Te, Hg or Tl can be too wide as well as too narrow."], "caution": "The crystal's structure or ground state is in some doubt; see the notes after the results.", "structure": {"cell": {"a": 20.822, "b": 4.094, "c": 6.855, "beta": 93.17}, "sites": [["In", "4i", 0.1149, 0, 0.4701], ["In", "4i", 0.3468, 0, 0.9632], ["Te", "4i", 0.2291, 0, 0.2601], ["Se", "4i", 0.0944, 0, 0.8339], ["Se", "4i", 0.4425, 0, 0.7037]], "relaxed_in": "r²SCAN+rVV10", "starting_structure": "a calculated one from the Alexandria database"}, "values": {"electron_mass_mₑ": 0.21, "electron_masses_by_direction_mₑ": {"along b": 0.14, "at 19° from the normal to the bc plane": 0.26, "at 19° from c": 0.28}, "electron_mass_within_layers_mₑ": 0.19, "electron_density_of_states_mass_mₑ": 0.26, "effective_density_of_conduction_states_at_300_K_per_cm3": 3.3e+18, "conduction_bottom_at": "Γ", "distance_to_the_next_conduction_band_eV": 0.43, "hole_mass_mₑ": 0.44, "hole_masses_by_direction_mₑ": {"along b": 0.16, "normal to the ab plane": 1.6, "along a": 9.8}, "hole_mass_within_layers_mₑ": 0.3, "hole_density_of_states_mass_mₑ": 1.1, "effective_density_of_valence_states_at_300_K_per_cm3": 2.9e+19, "valence_top_at": "zone-boundary point k = (1, 0, 0)", "distance_to_the_next_valence_band_eV": 0.43}, "ground_state": {"method": "r²SCAN+rVV10", "program": "dft", "energy_above_hull_meV_per_atom": 43, "magnetic_order": "none"}, "notes_on_the_results": {"notes": ["The remaining notes are on the crystal's structure and ground state.", "Another structure of this formula, one built by analogy with a form of Ga₂TeSe₂, in space group I4_1md, lies 34 meV per atom below the crystal."]}, "run_times": {"this_property": ["r²SCAN+rVV10 single point with band energies, 6 runs (10 atoms, 100 k-points): from 10 s (bands at 119 k-points) to 26 s (bands at 320 k-points) on 16 vCPUs (AMD EPYC), summing to 1.8 min.", "BoltzTraP2, band interpolation and Boltzmann transport (10 atoms, 4 bands, 692 irreducible k-points): 34 s on 4 vCPUs (Intel Xeon).", "Together these used 31 vCPU-minutes."]}}